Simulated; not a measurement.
{"formula": "CePuCl6", "space_group": "P-6", "property": "band gap", "method": {"name": "HSE06, without phonons or spin–orbit coupling", "program": "dft", "known_error": "We have no test on such magnets, and in our tests on four magnetic dioxides of actinides HSE06 missed the measured gap by 0.3 eV on average."}, "notes": ["The least direct gap is taken within one spin.", "Spin–orbit coupling, which is left out, splits a partly filled f shell, and may change this gap markedly.", "The remaining notes are on the crystal's structure and ground state.", "A partly filled 5f shell has several states in r²SCAN, and a calculation can end in one that is up to 0.1 eV per atom above the lowest, with another gap and another ranking of the magnetic orders.", "r²SCAN puts the filled 5f levels of plutonium too high and the empty ones too low, so the real gap may be much wider than r²SCAN's, as it was by 1.5 to 2 eV in our tests of three dioxides.", "r²SCAN+U can choose the wrong magnetic order, or give one to a crystal that really has none."], "caution": "The crystal's structure or ground state is in some doubt; see the notes after the results.", "values": {"band_gap_eV": 3.29, "gap_type": "indirect", "valence_top_at": "M", "conduction_bottom_at": "L", "least_direct_gap_eV": 3.43, "least_direct_gap_at": "M", "band_gap_with_spin_orbit_eV": null, "sizes_of_the_largest_moments_within_atomic_spheres_μB": {"Pu": 4.8, "Ce": 0.99}}, "structure": {"cell": {"a": 7.469, "c": 4.299}, "sites": [["Ce", "1a", 0, 0, 0], ["Pu", "1d", "1/3", "2/3", 0.5], ["Cl", "3j", 0.0579, 0.4221, 0], ["Cl", "3k", 0.2784, 0.2502, 0.5]], "relaxed_in": "r²SCAN+U (U = 1 eV on Ce)", "starting_structure": "a calculated one from the Open Quantum Materials Database"}, "ground_state": {"method": "r²SCAN+U", "program": "dft", "energy_above_hull_meV_per_atom": 1, "band_gap_eV": 0.79, "band_gap_with_spin_orbit_eV": 0.67, "magnetic_order": "ferromagnetic", "kind_of_order_is_decided_in_this_method": false}, "notes_on_the_results": {"notes": ["Both edges belong to the majority spin.", "HSE06 with spin–orbit coupling isn't set up here for magnets. The change that the coupling makes in r²SCAN+U would leave a gap of 3.16 eV, but what it does to this partly filled shell there needn't hold in HSE06.", "The remaining notes are on the crystal's structure and ground state.", "The ground state's moments on plutonium are the spins alone, without the orbital moments that spin–orbit coupling brings. The real moments on plutonium, and their order, may be quite different, or they may vanish.", "The magnetic order is undecided, since the lowest states are too close to rank with confidence.", "The magnetic order is in doubt, since the runs that ranked the orders may have filled the orbitals differently.", "An order of the f orbitals strains the crystal by up to 0.4% and shifts atoms by up to 0.02 Å, which is averaged out in the structure that is given."]}, "run_times": {"this_property": ["HSE06 single point with band energies, 2 runs (8 atoms, 45 k-points, bands at 10 k-points, spin-polarised): 4.5 to 8.1 min each on 16 vCPUs.", "PBEsol+U single point, 2 runs (8 atoms, 12 k-points, spin-polarised): 16 s to 1.9 min each on 4 vCPUs (Intel Xeon).", "PBEsol+U search for the lowest filling of the orbitals (8 atoms, 12 k-points, spin-polarised, light settings): 86 s on 4 vCPUs (Intel Xeon).", "Together these used 3.6 vCPU-hours."]}}